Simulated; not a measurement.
{"formula": "MgMoO4", "space_group": "P2/c", "property": "Bader charges", "method": {"name": "r²SCAN, with Bader's analysis of the density", "program": "our DFT code", "known_error": "In our tests on over 100 crystals, our DFT code's and VASP's mean charges of an element differed by 0.01 e in the median, and by about 0.3 e at most, in perchlorates, where our DFT code's match a calculation with all the electrons."}, "notes": ["A Bader charge is not an oxidation state: in a salt it's usually smaller, and in an alloy it also counts how the atoms share the space.", "Our own script averages the atoms' charges, and gives any maximum of the density on a bond between two like atoms of a non-metal or metalloid to those atoms.", "The remaining notes are on the crystal's structure and ground state.", "A crystal with this formula and space group has been made, but this one began from another, predicted structure, and needn't have the same arrangement of atoms.", "The gap in r²SCAN is typically 20 to 30% too narrow, by our tests."], "caution": "The crystal's structure or ground state is in some doubt; see the notes after the results.", "structure": {"cell": {"a": 5.361, "b": 5.38, "c": 5.659, "beta": 116.25}, "sites": [["Mg", "2e", 0, 0.1309, 0.25], ["Mo", "2f", 0.5, 0.6436, 0.25], ["O", "4g", 0.2179, 0.1406, 0.662], ["O", "4g", 0.3149, 0.3844, 0.3526]], "relaxed_in": "r²SCAN", "starting_structure": "a calculated one from the Alexandria database"}, "values": {"mean_charges_e": {"Mg": 1.78, "Mo": 2.87, "O": -1.16}, "mean_basin_volumes_Å3": {"Mg": 4.7, "Mo": 8.9, "O": 14.9}}, "ground_state": {"method": "r²SCAN", "program": "our DFT code", "energy_above_hull_meV_per_atom": 62, "magnetic_order": "none"}, "repeats": [{"of": "Bader's analysis", "report": ["The program critic2 divided VASP's r²SCAN density of our DFT code's structure among the atoms by Bader's method.", "Bader charges, in e, as each element's mean: Mg +1.71, Mo +2.85 and O −1.14."]}], "notes_on_the_results": {"notes": ["The remaining notes are on the crystal's structure and ground state.", "The crystal lies 62 meV per atom above another structure of this formula, a measured one (COD 2300504) in space group C2/m."]}, "run_times": {"this_property": ["Our DFT code, r²SCAN single point with Bader charges (12 atoms, 256 k-points): 22 s on 4 vCPUs (AMD EPYC)."]}}